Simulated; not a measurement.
{"formula": "Lu2O3", "space_group": "Ia-3", "property": "lattice thermal conductivity", "of": {"temperature_K": 300}, "method": {"name": "the phonons' Boltzmann equation with three-phonon, four-phonon and isotope scattering, and wave-like tunnelling between branches, on forces from r²SCAN", "program": "The DFT code, phono3py 4.13 and FourPhonon 1.3, with our own scripts for the force constants", "known_error": "In our test of r²SCAN near 300 K on 44 crystals that are bonded in three dimensions, it lay typically 13% above single crystals' measured values and 50% above polycrystals', and one in ten was off by a factor of 2."}, "notes": ["The conductivity is a mean over directions, for the perfect lattice as it is at 0 K, whether or not that survives to this temperature.", "The force constants were fitted to the forces in 36 randomly displaced supercells, with Born charges found by perturbation theory with r²SCAN.", "The strongest bonds set the cubic forces' share, which says little of a loosely held atom.", "The carriers' medians are weighted by the heat that each mode carries, and that of the free path needn't be the product of the other two. These medians follow whichever modes still carry the heat, so more scattering can raise them.", "Branches are counted from the lowest at each wavevector.", "The phonons' mesh has 125 wavevectors, and a listed mode's share of the heat is that of all its equivalent wavevectors together. The modes nearest Γ also stand for the longer waves that the mesh misses, so their shares, and those of the lowest frequencies, depend on the mesh.", "Tunnelling between branches is in the conductivity, and is left out of the shares of the heat and of the medians. Tunnelling isn't calculated again for any figure in grains, with one isotope or without four-phonon scattering.", "The grains' walls are taken to scatter every phonon.", "Wavevectors q are in the reciprocal axes of the conventional cell.", "The remaining notes are on the crystal's structure and ground state.", "The gap in r²SCAN is typically 20 to 30% too narrow, by our tests."], "caution": "The crystal's structure or ground state is in some doubt; see the notes after the results.", "values": {"conductivity_W_per_m_K": 14, "isotopically_pure_conductivity_W_per_m_K": 14, "conductivity_in_100_nm_grains_W_per_m_K": 6.5, "lattice_thermal_diffusivity_mm2_per_s": 5.7, "isochoric_heat_capacity_MJ_per_m3_K": 2.41, "heat_carriers": {"median_free_path_nm": 160, "median_speed_km_per_s": 2.5, "median_lifetime_ps": 56, "percent_of_heat_capacity_that_carries_half_the_heat": 0.54}, "frequency_below_which_heat_is_carried_cm-1": {"50%": 47, "90%": 119}, "percent_of_heat_by_frequency_cm-1": {"0 to 40": 26, "40 to 60": 41, "60 to 80": 12, "80 to 100": 7, "100 to 120": 4, "120 to 140": 4, "140 to 160": 2, "over 160": 3}, "percent_of_heat_by_branch": {"1": 30, "2": 21, "3": 24, "4": 1, "5": 3, "6": 1, "7 to 120": 19}, "modes_that_carry_the_most_heat": [{"branch": 3, "at": "q = (1/5, 1/5, 0)", "equivalent_wavevectors": 12, "frequency_cm-1": 48, "speed_km_per_s": 5.1, "lifetime_ps": 62, "percent_of_heat": 16.1}, {"branch": 1, "at": "q = (1/5, 1/5, 0)", "equivalent_wavevectors": 12, "frequency_cm-1": 23, "speed_km_per_s": 2.5, "lifetime_ps": 230, "percent_of_heat": 14.6}, {"branch": 2, "at": "q = (1/5, 1/5, 0)", "equivalent_wavevectors": 12, "frequency_cm-1": 27, "speed_km_per_s": 2.9, "lifetime_ps": 94, "percent_of_heat": 8.2}, {"branch": 1, "at": "q = (2/5, 1/5, 1/5)", "equivalent_wavevectors": 24, "frequency_cm-1": 42, "speed_km_per_s": 2.6, "lifetime_ps": 63, "percent_of_heat": 6.3}, {"branch": 3, "at": "q = (2/5, 0, 0)", "equivalent_wavevectors": 6, "frequency_cm-1": 65, "speed_km_per_s": 4.8, "lifetime_ps": 54, "percent_of_heat": 5.3}, {"branch": 2, "at": "q = (2/5, 1/5, 1/5)", "equivalent_wavevectors": 24, "frequency_cm-1": 43, "speed_km_per_s": 2.5, "lifetime_ps": 50, "percent_of_heat": 4.5}, {"branch": 1, "at": "q = (2/5, 2/5, 0)", "equivalent_wavevectors": 12, "frequency_cm-1": 45, "speed_km_per_s": 2.2, "lifetime_ps": 70, "percent_of_heat": 2.5}, {"branch": 1, "at": "q = (2/5, 0, 0)", "equivalent_wavevectors": 6, "frequency_cm-1": 37, "speed_km_per_s": 2.8, "lifetime_ps": 57, "percent_of_heat": 1.9}], "heat_capacity_weighted_anharmonic_linewidth_percent_of_frequency": 1.3, "cubic_forces_at_classical_thermal_displacements_percent_of_harmonic": 14, "four_phonon_percent_of_heat_carrying_phonons_scattering": 2, "tunnelling_percent_of_conductivity": 8}, "measured": ["The measured thermal conductivity of the lattice is 12.5 W/(m K), on a single crystal (quoted by Sanghera et al., Materials, 2012).", "Defects scatter too, so a real sample's value tends to lie below a perfect crystal's.", "Measured: thermal conductivity 12.6 W/(m K) (single crystal, undoped).", "Measured: thermal conductivity 12.2 W/(m K) (295 K)."], "structure": {"cell": {"a": 10.358}, "sites": [["Lu", "8a", 0, 0, 0], ["Lu", "24d", 0.2831, 0, 0.25], ["O", "48e", 0.0975, 0.1417, 0.6298]], "relaxed_in": "r²SCAN", "starting_structure": "a calculated one from the Materials Project"}, "ground_state": {"method": "r²SCAN", "program": "dft", "energy_above_hull_meV_per_atom": 0, "magnetic_order": "none"}, "notes_on_the_results": {"notes": ["The conductivity would be 2% higher without four-phonon scattering, and 1% higher in the relaxation-time approximation.", "Our own correction for the longest sound waves, which phono3py's mesh samples poorly, gives 19% of the conductivity.", "A separate calculation of its harmonic spectrum, by frozen waves, found no imaginary mode at its own wavevectors.", "The remaining notes are on the crystal's structure and ground state.", "Learned potentials relaxed some other structures of this formula and put them higher, and DFT didn't calculate them, so one may still be lower."]}, "run_times": {"this_property": ["Drawing of randomly displaced supercells: 4 s on 4 vCPUs (AMD EPYC).", "r²SCAN single point, 40 runs: from 35 s (120 atoms, 2 k-points) to 14 min (200 atoms, 4 k-points) on 16 vCPUs, summing to 2.6 h.", "r²SCAN DFPT permittivity and Born charges with their ground state (40 atoms, 3×3×3 k-mesh): 2.3 min on 16 vCPUs (AMD EPYC).", "phono3py and FourPhonon, phonon Boltzmann transport with three-phonon scattering and randomly sampled four-phonon processes, after a fit of force constants to given forces (40 atoms, 125 three-phonon q-points): 4.0 min on 16 vCPUs (AMD EPYC).", "Together these used 43 vCPU-hours."]}}